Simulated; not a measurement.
{"formula": "CaBr2", "space_group": "Pnnm", "property": "relaxed structure and ground state", "method": {"name": "r²SCAN", "program": "dft", "in_general": "The crystal is relaxed with density functional theory in a plane-wave PAW code, using r²SCAN, a meta-GGA functional, with spin. DFT starts from a learned potential's guess (PET-MAD or PET-OMat) where that lies near the starting structure, and from the starting structure too where the guess goes far. A few collinear magnetic orders are tried wherever a moment survives, and the relaxation keeps the starting symmetry unless such an order lowers it. All this is at 0 K, for perfectly ordered crystals, without zero-point energy, spin–orbit coupling, a Hubbard U or long-range dispersion forces."}, "values": {"volume_Å3_per_atom": 33.0, "density_g_per_cm3": 3.35, "formation_energy_eV_per_atom": -2.305, "cohesive_energy_eV_per_atom": 3.89, "band_gap_eV": 5.18, "least_direct_gap_eV": 5.18, "magnetic_order": "none"}, "structure": {"cell": {"a": 6.587, "b": 6.931, "c": 4.338}, "sites": [["Ca", "2a", 0, 0, 0], ["Br", "4g", 0.2644, 0.337, 0]], "relaxed_in": "r²SCAN", "starting_structure": "a measured one from the Crystallography Open Database", "before_relaxation": {"space_group": "Pnnm", "cell": {"a": 6.584, "b": 6.871, "c": 4.342}, "sites": [["Ca", "2a", 0, 0, 0], ["Br", "4g", 0.275, 0.325, 0]]}}, "measured": ["Measured at an unlisted temperature: a = 6.584 Å, b = 6.871 Å and c = 4.342 Å (Brackett et al., Journal of Inorganic and Nuclear Chemistry 25, 1295, 1963; COD 4031227). The relaxed volume is 0.8% larger. In the measured cell, the relaxed fractional coordinates put every atom within 0.11 Å of its measured place."], "notes_on_the_results": {"notes": ["Relaxed CaBr₂: space group Pnnm, 6 atoms in the primitive cell, 33.00 Å³ per atom, 3.35 g/cm³", "Neighbours: Ca has 6 Br (4 at 2.90 and 2 at 2.91 Å) [CaBr₆ octahedron, angles 83 to 97°]. Br has 3 Ca (2 at 2.90 and 1 at 2.91 Å).", "Formation energy: −2.305 eV per atom, from fcc Ca (space group Fm-3m) and solid Br₂ (space group Cmce).", "Magnetism: no moments survive from a start with parallel spins.", "Band gap (r²SCAN): 5.18 eV, direct, at Γ. The valence bands are as high at a point near k = (0.25, 0, 0), to within 0.01 eV. Here k is in the reciprocal axes of the conventional cell."]}, "run_times": {"this_calculation": ["r²SCAN single point, 2 runs (6 atoms): 9 s (48 k-points, spin-polarised) and 9 s (192 k-points) on 4 vCPUs (Intel Xeon).", "r²SCAN relaxation (6 atoms, 48 k-points, 4 steps): 8 s on 4 vCPUs (Intel Xeon).", "r²SCAN single point with band energies, 2 runs (6 atoms, 48 k-points): 7 s (bands at 11 k-points) and 14 s (bands at 88 k-points) on 4 vCPUs (Intel Xeon).", "Together these used 3.1 vCPU-minutes."]}}